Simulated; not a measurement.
{"formula": "Ba2ScNbS6", "space_group": "R-3m", "property": "phonon spectrum", "method": {"name": "harmonic phonons by finite displacements in r²SCAN", "program": "Our DFT code for the forces and phonopy 4.13 for the interpolation, with our own scripts for the force constants and sums", "known_error": "In our tests of r²SCAN, 11 of 136 crystals with a measured structure had an imaginary mode, and in 7 crystals whose lowest mode was at 20i to 73i cm⁻¹, VASP's lay within 9 cm⁻¹ of it."}, "notes": ["The force constants are from frozen waves at 4 distinct wavevectors, on a superlattice that is at least 13 Å across.", "The zone's boundary is listed only where a wave doubles the cell.", "The dispersion's lines are in the reciprocal axes of the conventional cell, and run from Γ up to the wave that doubles the primitive cell. A point with * is interpolated, which is least sure for the lowest branches, and can make a real mode imaginary. Without the LO–TO splitting, its longitudinal modes may be too low at ζ = 0, and any interpolated point is less sure.", "A negative frequency is an imaginary one.", "Wavevectors q are in the reciprocal axes of the conventional cell."], "caution": "Some of these results are doubtful; see the notes after them.", "values": {"has_imaginary_modes": true, "most_imaginary_frequency_cm-1": -81, "most_imaginary_at": "q = (0, 0, 3/2)", "highest_frequency_cm-1": 472, "optical_frequencies_at_gamma_cm-1": [-76, -75, -75, -57, -57, -18, 23, 23, 30, 37, 44, 45, 49, 49, 51, 51, 51, 56, 56, 62, 62, 62, 62, 117, 117, 121, 121, 129, 129, 144, 192, 192, 198, 201, 201, 202, 202, 218, 218, 225, 235, 235, 251, 282, 285, 285, 288, 288, 311, 311, 330, 333, 333, 357, 366, 417, 469], "frequencies_at_zone_boundary_cm-1": {"q = (0, 0, 3/2)": [-81, -81, -73, -22, -22, -5, -5, 3, 3, 5, 29, 32, 35, 45, 48, 52, 52, 54, 54, 56, 56, 61, 61, 64, 87, 87, 90, 92, 114, 114, 147, 147, 178, 178, 195, 195, 202, 206, 220, 220, 226, 226, 229, 229, 240, 271, 282, 282, 290, 290, 310, 310, 316, 332, 332, 332, 359, 366, 441, 469], "q = (1/2, 0, 1/2)": [-71, -38, -19, 4, 28, 33, 33, 38, 42, 44, 45, 45, 50, 54, 59, 61, 62, 65, 72, 73, 78, 90, 98, 101, 106, 110, 127, 128, 139, 148, 158, 162, 170, 170, 183, 186, 191, 208, 210, 220, 224, 228, 231, 236, 238, 241, 261, 288, 291, 311, 321, 323, 324, 330, 334, 350, 354, 397, 411, 460], "q = (0, 1/2, 1)": [-65, -59, -25, 16, 18, 27, 35, 37, 37, 44, 46, 47, 50, 51, 56, 60, 66, 68, 69, 73, 81, 86, 86, 92, 102, 106, 132, 135, 136, 148, 151, 169, 175, 177, 177, 192, 202, 206, 211, 218, 219, 221, 223, 231, 236, 242, 272, 286, 294, 303, 323, 323, 327, 330, 332, 352, 354, 399, 407, 459]}, "dispersion_cm-1": {"(ζ, 0, 0)": {"ζ = 0": [-76, -75, -75, -57, -57, -18, 0, 0, 0, 23, 23, 30, 37, 44, 45, 49, 49, 51, 51, 51, 56, 56, 62, 62, 62, 62, 117, 117, 121, 121, 129, 129, 144, 192, 192, 198, 201, 201, 201, 201, 218, 218, 225, 235, 235, 251, 282, 285, 285, 288, 288, 311, 311, 330, 333, 333, 357, 366, 417, 469], "ζ = 3/4*": [-76, -41, -39, -26, -21, -18, 29, 32, 33, 39, 43, 45, 46, 48, 53, 55, 59, 59, 60, 69, 71, 72, 81, 96, 99, 106, 106, 117, 121, 141, 145, 152, 166, 177, 186, 192, 199, 209, 212, 218, 219, 224, 229, 235, 239, 259, 272, 283, 291, 298, 308, 315, 319, 329, 331, 347, 367, 367, 420, 468], "ζ = 1*": [-80, -80, -74, -38, -38, -10, 5, 5, 19, 19, 28, 31, 38, 45, 47, 50, 50, 54, 54, 55, 55, 62, 62, 64, 70, 93, 93, 111, 116, 116, 144, 144, 181, 181, 188, 195, 195, 206, 219, 219, 221, 221, 232, 232, 234, 269, 282, 282, 289, 289, 295, 311, 311, 332, 332, 333, 359, 366, 434, 472], "ζ = 3/2": [-65, -59, -25, 16, 18, 27, 35, 37, 37, 44, 46, 47, 50, 51, 56, 60, 66, 68, 69, 73, 81, 86, 86, 92, 102, 106, 132, 135, 136, 148, 151, 169, 175, 177, 177, 192, 202, 206, 211, 218, 219, 221, 223, 231, 236, 242, 272, 286, 294, 303, 323, 323, 327, 330, 332, 352, 354, 399, 407, 459]}, "(ζ, ζ, 0)": {"ζ = 0": [-76, -75, -75, -57, -57, -18, 0, 0, 0, 23, 23, 30, 37, 44, 45, 49, 49, 51, 51, 51, 56, 56, 62, 62, 62, 62, 117, 117, 121, 121, 129, 129, 144, 192, 192, 198, 201, 201, 201, 201, 218, 218, 225, 235, 235, 251, 282, 285, 285, 288, 288, 311, 311, 330, 333, 333, 357, 366, 417, 469], "ζ = 1/3*": [-42, -20, -18, 24, 28, 33, 34, 37, 39, 43, 48, 50, 50, 56, 61, 62, 66, 70, 76, 76, 94, 95, 105, 110, 113, 119, 119, 131, 131, 144, 146, 156, 164, 177, 182, 186, 198, 204, 207, 218, 224, 228, 229, 234, 238, 239, 265, 288, 293, 305, 325, 330, 330, 332, 342, 342, 352, 402, 406, 458], "ζ = 1/2": [-65, -59, -25, 16, 18, 27, 35, 37, 37, 44, 46, 47, 50, 51, 56, 60, 66, 68, 69, 73, 81, 86, 86, 92, 102, 106, 132, 135, 136, 148, 151, 169, 175, 177, 177, 192, 202, 206, 211, 218, 219, 221, 223, 231, 236, 242, 272, 286, 294, 303, 323, 323, 327, 330, 332, 352, 354, 399, 407, 459]}, "(0, 0, ζ)": {"ζ = 0": [-76, -75, -75, -57, -57, -18, 0, 0, 0, 23, 23, 30, 37, 44, 45, 49, 49, 51, 51, 51, 56, 56, 62, 62, 62, 62, 117, 117, 121, 121, 129, 129, 144, 192, 192, 198, 201, 201, 201, 201, 218, 218, 225, 235, 235, 251, 282, 285, 285, 288, 288, 311, 311, 330, 333, 333, 357, 366, 417, 469], "ζ = 3/4*": [-78, -78, -75, -46, -46, -13, 7, 7, 21, 21, 26, 31, 41, 44, 46, 49, 49, 53, 53, 56, 56, 60, 62, 62, 63, 99, 99, 118, 118, 119, 140, 140, 166, 185, 185, 196, 196, 204, 216, 216, 219, 219, 229, 234, 234, 264, 283, 283, 285, 289, 289, 311, 311, 332, 332, 332, 358, 366, 428, 472], "ζ = 3/2": [-81, -81, -73, -22, -22, -5, -5, 3, 3, 5, 29, 32, 35, 45, 48, 52, 52, 54, 54, 56, 56, 61, 61, 64, 87, 87, 90, 92, 114, 114, 147, 147, 178, 178, 195, 195, 202, 206, 220, 220, 226, 226, 229, 229, 240, 271, 282, 282, 290, 290, 310, 310, 316, 332, 332, 332, 359, 366, 441, 469]}}, "density_of_states": {"bin_width_cm-1": 25, "percent_of_modes": [2, 14, 12, 6, 6, 5, 4, 6, 8, 7, 2, 4, 5, 6, 2, 1, 2, 0, 2], "percent_imaginary": 6.5}, "mean_frequency_cm-1": null, "zero_point_energy_meV_per_atom": null, "vibrational_entropy_J_per_K_mol_atoms": null, "isochoric_heat_capacity_J_per_K_mol_atoms": null}, "structure": {"cell": {"a": 6.945, "c": 35.301}, "sites": [["Ba", "6c", 0, 0, 0.1274], ["Ba", "6c", 0, 0, 0.2919], ["Sc", "6c", 0, 0, 0.4129], ["Nb", "3a", 0, 0, 0], ["Nb", "3b", 0, 0, 0.5], ["S", "18h", 0.1633, 0.8367, 0.04], ["S", "18h", 0.1656, 0.8344, 0.4588]], "relaxed_in": "r²SCAN", "starting_structure": "a calculated one from the Alexandria database"}, "ground_state": {"method": "r²SCAN", "program": "our DFT code", "energy_above_hull_meV_per_atom": 45, "magnetic_order": "none"}, "notes_on_the_results": {"notes": ["With so small a gap the electrons are smeared by 0.15 eV, as a metal's are, which can put some of them across it.", "The band gap in r²SCAN is too small for Born charges, so the LO–TO splitting is left out near Γ, and the top of each band of modes may be too low. So may the highest frequency, and any gap between the bands may be too wide or not be real.", "There are imaginary modes at 4 of the 4 wavevectors that were calculated. The lowest calculated mode is 81i cm⁻¹ at q = (0, 0, 3/2). It has 99% of its kinetic energy on S. S moves furthest. So the crystal would distort at 0 K, unless zero-point motion prevents it. Heat can make such a structure stable, which harmonic phonons can't show.", "The sums over the modes don't count as values, since they need every mode to be real. With every imaginary mode, which is 6.5% of all, taken as a real one of the same size, the sums over the zone give a mean frequency of 166 cm⁻¹, a zero-point energy of 30.9 meV per atom, and at 298 K an entropy of 39.4 and a heat capacity of 23.2 J/(K·mol of atoms). The lowest gap in the spectrum runs from 441 to 458 cm⁻¹.", "The remaining notes are on the crystal's structure and ground state.", "In r²SCAN, a gap as narrow as this crystal's is often half the real one, or less."]}, "run_times": {"this_property": ["Our DFT code, r²SCAN single point, 65 runs: from 12 s (20 atoms, 128 k-points) to 93 s (40 atoms, 64 k-points) on 16 vCPUs (AMD EPYC), summing to 66 min.", "phonopy, phonon spectrum and thermal properties from given force constants (20 atoms): 3 s on 4 vCPUs (AMD EPYC).", "phonopy, phonon density of states from given force constants (20 atoms): 3 s on 4 vCPUs (AMD EPYC).", "phonopy, phonon dispersion from given force constants (20 atoms): 2 s on 4 vCPUs (AMD EPYC).", "Together these used 17 vCPU-hours."]}}